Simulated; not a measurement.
{"formula": "CrAl6", "space_group": "Cmcm", "property": "electric field gradients and quadrupole couplings", "method": {"name": "r²SCAN", "program": "dft", "known_error": "In our tests on 74 crystals, none a known magnet or with a U, 83 quadrupole couplings lay typically 10% from the measured ones, but small ones can be far off, and in four salts with nearly degenerate d orbitals Fe's Mössbauer splittings were mostly 1.6 to 3 times too large."}, "notes": ["The gradients are for atoms at rest. Vzz is the tensor's principal value of largest size. A coupling is the size of eQVzz/h, for the isotope's tabulated quadrupole moment Q (Stone, IAEA, INDC(NDS)-0833, 2021). A site's number counts its element's sites in the structure's order.", "The gradients are those of the magnetic state, whose order, uneven filling of the orbitals or slight distortion can give a site a gradient or an asymmetry that the structure's symmetry forbids. Where it makes a site's atoms differ, the largest is given. An NQR line leaves out the hyperfine field of that order, which would split it.", "The remaining notes are on the crystal's structure and ground state.", "r²SCAN puts the magnetic metals Cr, Fe and Co too low in energy beside many of their compounds, so one that has been made can seem unstable, most of all where that element is among its competing phases.", "r²SCAN can give a metal moments that are too large, or that the real one lacks, and can choose the wrong order."], "caution": "Some of these results are doubtful; see the notes after them.", "structure": {"cell": {"a": 7.583, "b": 6.488, "c": 8.941}, "sites": [["Cr", "4c", 0, 0.0404, 0.25], ["Al", "8e", 0.1733, 0, 0], ["Al", "8f", 0, 0.363, 0.1012], ["Al", "8g", 0.1852, 0.712, 0.25]], "relaxed_in": "r²SCAN", "starting_structure": "a calculated one, made by putting other elements into a structure from the Materials Project or the Crystallography Open Database and relaxing it with the learned potential PET-OMat"}, "values": {"sites": {"Cr": {"Vzz_1e21_V_per_m2": -0.92, "asymmetry": 0.2, "isotope": "53Cr", "quadrupole_coupling_size_MHz": 3.33, "highest_NQR_line_MHz": 1.68}, "Al1": {"Vzz_1e21_V_per_m2": 3.06, "asymmetry": 0.66, "Vzz_axis": "along b", "isotope": "27Al", "quadrupole_coupling_size_MHz": 10.9, "highest_NQR_line_MHz": 3.04}, "Al2": {"Vzz_1e21_V_per_m2": -3.08, "asymmetry": 0.23, "Vzz_axis": "along its bonds to Al and Cr", "isotope": "27Al", "quadrupole_coupling_size_MHz": 10.9, "highest_NQR_line_MHz": 3.25}, "Al3": {"Vzz_1e21_V_per_m2": -3.8, "asymmetry": 0.24, "Vzz_axis": "at 15° to its shortest bond (to Cr)", "isotope": "27Al", "quadrupole_coupling_size_MHz": 13.5, "highest_NQR_line_MHz": 4.0}}}, "ground_state": {"method": "r²SCAN", "program": "dft", "energy_above_hull_meV_per_atom": 80, "magnetic_order": "antiferromagnetic"}, "notes_on_the_results": {"notes": ["By Löwdin's projections, Al1's p orbital along the axis of Vzz holds 0.62 electrons, and the two across it 0.77 each on average; Al2's p orbital along the axis of Vzz holds 0.79 electrons, and the two across it 0.65 each on average; Al3's p orbital along the axis of Vzz holds 0.81 electrons, and the two across it 0.61 each on average. These counts move charge from anions to cations, so they compare only between sites with like neighbours, and to about 0.03 electron. In our tests such counts followed large changes of a gradient, but not always those of about 10%.", "At Cr, a coarser mesh of k-points may change the gradient by up to a quarter, or by 0.04 × 10²¹ V/m² where it is small.", "The remaining notes are on the crystal's structure and ground state.", "Against the structure on which the magnetic orders were first compared, the lowest one's relaxation strains the crystal by up to 1.2%."]}, "run_times": {"this_property": ["r²SCAN single point with electric field gradients, 2 runs (28 atoms, spin-polarised): 17 s (240 k-points) and 17 s (120 k-points) on 16 vCPUs (AMD EPYC).", "r²SCAN single point (28 atoms, 200 k-points, spin-polarised): 71 s on 16 vCPUs (Intel Xeon).", "Together these used 28 vCPU-minutes."]}}